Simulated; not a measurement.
{"formula": "YScMg4", "space_group": "F-43m", "property": "electric field gradients and quadrupole couplings", "method": {"name": "r²SCAN", "program": "dft", "known_error": "In our tests on 74 crystals, none a known magnet or with a U, 83 quadrupole couplings lay typically 10% from the measured ones, but small ones can be far off, and in four salts with nearly degenerate d orbitals Fe's Mössbauer splittings were mostly 1.6 to 3 times too large."}, "notes": ["The gradients are for atoms at rest. Vzz is the tensor's principal value of largest size. A coupling is the size of eQVzz/h, for the isotope's tabulated quadrupole moment Q (Stone, IAEA, INDC(NDS)-0833, 2021).", "The gradients are those of the magnetic state, whose order, uneven filling of the orbitals or slight distortion can give a site a gradient or an asymmetry that the structure's symmetry forbids. Where it makes a site's atoms differ, the largest is given. An NQR line leaves out the hyperfine field of that order, which would split it."], "caution": "The crystal's structure or ground state is in some doubt; see the notes after the results.", "values": {"sites": {"Y": {"Vzz_1e21_V_per_m2": 0.0}, "Sc": {"Vzz_1e21_V_per_m2": 0.0}, "Mg": {"Vzz_1e21_V_per_m2": 0.44, "asymmetry": 0.0, "Vzz_axis": "along ⟨111⟩", "isotope": "25Mg", "quadrupole_coupling_size_MHz": 2.14, "highest_NQR_line_MHz": 0.641}}}, "structure": {"cell": {"a": 8.406}, "sites": [["Y", "4a", 0, 0, 0], ["Sc", "4c", 0.25, 0.25, 0.25], ["Mg", "16e", 0.6248, 0.6248, 0.6248]], "relaxed_in": "r²SCAN", "starting_structure": "a calculated one from the Alexandria database"}, "ground_state": {"method": "r²SCAN", "program": "dft", "energy_above_hull_meV_per_atom": 29, "magnetic_order": "ferromagnetic", "kind_of_order_is_decided_in_this_method": false}, "notes_on_the_results": {"notes": ["Among the atoms of Mg, Vzz lies along 4 different directions.", "The remaining notes are on the crystal's structure and ground state.", "The magnetic order is undecided, since the lowest states are too close to rank with confidence. DFT often gives a metal weak moments that the real one lacks, so this one's may not be real."]}, "run_times": {"this_property": ["r²SCAN single point with electric field gradients (6 atoms, 14×14×14 k-mesh, spin-polarised): 35 s on 16 vCPUs (AMD EPYC).", "r²SCAN single point with electric field gradients (6 atoms, 11×11×11 k-mesh, spin-polarised): 46 s on 4 vCPUs (AMD EPYC).", "Together these used 12 vCPU-minutes."]}}